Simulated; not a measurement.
{"material": "I4/mcm Ta₅Si₃(110) on P6₃/mmc Pr(0001)", "family": "joints between two conductors", "design": {"substrate": "Pr", "film": "Ta5Si3", "fit": 1}, "method": "One abrupt interface between two stoichiometric slabs in vacuum, at 0 K, with the film strained to the substrate. Indices are on the axes of each space group's standard setting. Each crystal was relaxed beforehand in r²SCAN+rVV10 in VASP. The learned potential PET-MAD ranked its faces and endings, and with D3 chose the arrangement, and but for magnetic metals and some other magnets set the film's thinning and inner displacements and each slab's far face, which DFT holds as they are. r²SCAN+rVV10 in our DFT code (PAW, 480 eV, dipole correction) relaxed up to 6 Å on each side of the interface, and the same atoms of each slab alone, for up to three pairs of endings. The values are those of the pair with the highest work of separation less the cost of its two cuts, which is the potential's less what the bare slabs gain in DFT.", "check_against_measurements": {"summary": "The works were compared with published values for 30 pairs. The 6 pairs of solid elements, whose values rest on estimated surface energies, were 0.27 J/m² off (root mean square), but the 24 of a metal on a carbide, nitride or boride, mostly measured as liquid drops and then raised by 28% (the median by which the solid metals' calculated surface energies exceed their liquids' measured surface tensions), were 1.3 J/m² too high on average, and their differences hardly beat predicting none (1.15 against 1.26 J/m²). The work functions of 41 faces, nearly all of elements, were 0.31 eV off, and 0.11 eV too low on average. Works between other compounds, and the distance, are unchecked. About a fifth of the library was added after this comparison: most of its magnets, ordered alloys and semimetals, every crystal of over 24 atoms, and those with Pr, Nd or a noble gas.", "properties": {"work of separation": {"bar": "missed, with an error in a change of 1.18 J/m², against a bar of 0.45 and 1.44 for predicting no change", "least_change_taken_as_resolved": "1.45 J/m²"}, "contact potential": {"bar": "missed, with an error in a change of 0.41 eV, against a bar of 0.30 and 0.82 for predicting no change", "least_change_taken_as_resolved": "0.45 eV"}}}, "warnings": ["The 4f electrons of Pr are held in the core, as for a trivalent atom, by pslibrary's PAW files with an added f projector that was set by agreement with VASP.", "Nothing tests how far the two crystals would react in time, or whether this interface could be grown. Other faces, endings or oxygen contents can give very different values."], "caution": "Some of these results are doubtful; see the notes after them.", "substrate": {"formula": "Pr", "space_group": "P6_3/mmc", "lattice_lengths_A": [3.727, 3.727, 11.948], "face": "(0001)", "cells_in_the_ending": 1, "outer_planes_before_relaxing": "Pr, Pr at 3.0 Å", "bare_work_function_eV": 3.35}, "film": {"formula": "Ta5Si3", "space_group": "I4/mcm", "lattice_lengths_A": [9.935, 9.935, 5.081], "face": "(110)", "cells_in_the_ending": 1, "outer_planes_before_relaxing": "Ta₂Si, Ta₂ at 1.1 Å, Ta₂Si₂ at 2.5 Å", "on_the_relaxed_bare_face": "each element's outermost atom lies at a depth of 0.0 Å for Si and 0.1 Å for Ta", "note": "The lattice lengths are the unstrained crystal's, and the bare levels the strained film's.", "bare_work_function_eV": 4.1}, "fit": "4 cells of Ta₅Si₃(110) on 12 of Pr(0001), with [1-1-1] along [11-20], in 144.4 Å² and 176 atoms; the film is strained by +2.2% and −1.1% in the plane and −0.1% along its normal", "values": {"work_of_separation_J_per_m2": 3.14, "shortest_distance_across_A": 2.95, "contact_potential_eV": 0.75}, "standard_errors": {"work_of_separation_J_per_m2": 0.07, "contact_potential_eV": 0.44, "shortest_distance_across_A": 0.08}, "definitions": {"work_of_separation_J_per_m2": "The energy to part the interface into two relaxed slabs, with the film still strained.", "shortest_distance_across_A": "The shortest distance between an atom of the substrate and one of the film.", "contact_potential_eV": "The film's work function less the substrate's, on the bare faces that join.", "standard_errors": "Rough allowances for tied endings, a field in a slab, charge in r²SCAN's bands or a semimetal's gap on the k-mesh. They aren't statistical, and leave out the method's own error."}, "search": ["the learned potential PET-MAD, with D3's dispersion, relaxed 30 placings of 3 pairs of endings, and has a work of separation of 3.04 J/m² for this one", "Pr ends, before relaxing and in one cell of its face, in Pr, Pr at 3.0 Å", "Ta₅Si₃ ends, before relaxing and in one cell of its face, in Ta₂Si, Ta₂ at 1.1 Å, Ta₂Si₂ at 2.5 Å", "the potential has no spin, and was given La in place of Pr"], "other_endings": ["in the same DFT with Ta₅Si₃ ending in Si₂, Ta₂Si at 1.1 Å, Ta₂ at 2.1 Å, which ranks 0.13 J/m² behind: contact potential +1.63 eV and work of separation 3.00 J/m², with a bare work function of 4.98 eV for Ta₅Si₃ and Si–Pr nearest across (its joined cell's furthest atom, of Pr, moved 1.23 Å; less sure, for a rearranged joined cell and a rearranged bare slab)", "in the same DFT with Ta₅Si₃ ending in Ta₂, Ta₂Si at 1.0 Å, Si₂ at 2.1 Å, which ranks 0.14 J/m² behind: contact potential +0.92 eV and work of separation 3.06 J/m², with a bare work function of 4.27 eV for Ta₅Si₃ and Si–Pr nearest across (its joined cell's furthest atom, of Pr, moved 3.17 Å; less sure, for a rearranged joined cell, a rearranged bare slab and a slab that may have changed form)", "another pair of endings ties with the first, in this ranking or in the potential's alone, so its values could have come first"], "bonding": "shortest distance across 2.95 Å (Ta–Pr, the film's atom first); contacts within 1.17 times their covalent radii and 0.7 Å of both atoms' shortest: Ta–Pr 22.2 per nm² at 2.95–3.67 Å, Si–Pr 8.3 per nm² at 3.02–3.46 Å", "structure": {"cell_A": [[-7.454, 0.0, 0.0], [0.0, -19.367, 0.0], [0.0, 0.0, 38.4]], "symbols": "Pr Pr Pr Pr Pr Pr Pr Pr Pr Pr Pr Pr Pr Pr Pr Pr Pr Pr Pr Pr Pr Pr Pr Pr Pr Pr Pr Pr Pr Pr Pr Pr Pr Pr Pr Pr Pr Pr Pr Pr Pr Pr Pr Pr Pr Pr Pr Pr Si Si Ta Ta Si Ta Ta Ta Ta Si Si Ta Ta Si Ta Ta Si Si Ta Ta Si Ta Ta Ta Ta Si Si Ta Ta Si Ta Ta Si Si Ta Ta Si Ta Ta Ta Ta Si Si Ta Ta Si Ta Ta Si Si Ta Ta Si Ta Ta Ta Ta Si Si Ta Ta Si Ta Ta Si Si Ta Ta Si Ta Ta Ta Ta Si Si Ta Ta Si Ta Ta Si Si Ta Ta Si Ta Ta Ta Ta Si Si Ta Ta Si Ta Ta Si Si Ta Ta Si Ta Ta Ta Ta Si Si Ta Ta Si Ta Ta Si Si Ta Ta Si Ta Ta Ta Ta Si Si Ta Ta Si Ta Ta", "substrate_atoms": 48, "positions_from_the_learned_potential_A": [[-5.59, -13.99, 7.18], [-5.58, -16.15, 9.97], [-3.45, -14.99, 12.98], [-4.52, -16.15, 16.35], [-1.86, -13.99, 7.18], [-1.85, -16.15, 9.97], [-7.19, -15.04, 13.16], [-1.16, -16.53, 15.5], [-3.72, -10.77, 7.18], [-3.72, -12.92, 9.97], [-1.18, -11.71, 13.01], [-2.89, -12.98, 15.44], [-5.59, -7.54, 7.18], [-5.58, -9.69, 9.97], [-3.61, -8.91, 12.99], [-6.38, -10.38, 16.32], [-7.45, -10.77, 7.18], [-7.44, -12.92, 9.97], [-5.36, -11.77, 13.12], [-6.84, -13.6, 16.46], [-1.86, -7.54, 7.18], [-1.85, -9.69, 9.97], [-7.37, -8.51, 13.09], [-2.43, -9.52, 15.95], [-3.72, -4.31, 7.18], [-3.72, -6.46, 9.97], [-1.91, -5.51, 13.27], [-4.92, -6.9, 15.49], [-5.59, -1.08, 7.18], [-5.58, -3.24, 9.97], [-3.97, -2.16, 13.13], [-6.54, -3.25, 15.47], [-7.45, -4.31, 7.18], [-7.44, -6.46, 9.97], [-5.84, -5.23, 12.95], [-0.75, -6.42, 16.42], [-1.86, -1.08, 7.18], [-1.85, -3.24, 9.97], [-0.59, -2.0, 13.04], [-3.12, -3.94, 16.48], [-3.72, -17.22, 7.18], [-3.72, -0.01, 9.97], [-2.02, -18.31, 13.12], [-2.64, -0.71, 16.29], [-7.45, -17.22, 7.18], [-7.44, -0.01, 9.97], [-5.68, -18.36, 13.03], [-6.14, -19.22, 15.94], [-0.19, -9.88, 31.22], [-6.71, -12.3, 31.21], [-3.41, -15.22, 30.18], [-0.69, -14.22, 30.17], [-2.98, -12.29, 30.16], [-0.67, -11.45, 29.14], [-5.29, -13.15, 29.14], [-1.59, -15.93, 27.74], [-2.51, -13.5, 27.74], [-4.2, -15.53, 27.73], [-7.35, -13.91, 27.73], [-5.3, -13.16, 26.29], [-0.66, -11.44, 26.29], [-2.98, -12.3, 25.42], [-0.71, -14.23, 25.25], [-3.39, -15.21, 25.25], [-6.71, -12.3, 24.24], [-0.19, -9.87, 24.23], [-4.31, -12.79, 23.23], [-1.64, -11.81, 23.23], [-2.06, -14.71, 23.03], [-7.18, -13.86, 22.15], [-4.38, -15.57, 22.15], [-2.51, -13.52, 20.68], [-1.6, -15.92, 20.69], [-5.1, -13.1, 20.75], [-0.86, -11.47, 20.78], [-4.42, -15.58, 19.33], [-7.16, -13.87, 19.37], [-2.05, -14.73, 18.22], [-1.65, -11.79, 18.35], [-4.26, -12.73, 18.32], [-5.78, -14.72, 31.22], [-4.85, -17.14, 31.21], [-1.54, -0.69, 30.18], [-6.28, -19.06, 30.17], [-1.12, -17.13, 30.16], [-6.27, -16.29, 29.14], [-3.42, -17.99, 29.14], [-7.18, -1.41, 27.74], [-0.65, -18.34, 27.74], [-2.34, -1.0, 27.73], [-5.49, -18.75, 27.73], [-3.44, -18.0, 26.29], [-6.25, -16.28, 26.29], [-1.12, -17.14, 25.42], [-6.3, -19.07, 25.25], [-1.52, -0.68, 25.25], [-4.84, -17.14, 24.24], [-5.78, -14.72, 24.23], [-2.46, -17.62, 23.23], [-7.24, -16.65, 23.23], [-0.19, -0.2, 23.05], [-5.33, -18.7, 22.16], [-2.5, -1.07, 22.16], [-0.67, -18.36, 20.75], [-7.16, -1.39, 20.74], [-3.28, -17.96, 20.78], [-6.45, -16.35, 20.76], [-2.56, -1.13, 19.33], [-5.25, -18.67, 19.21], [-0.25, -0.19, 18.42], [-7.26, -16.68, 18.34], [-2.43, -17.65, 18.4], [-3.91, -0.19, 31.22], [-2.98, -2.61, 31.21], [-7.13, -5.53, 30.18], [-4.42, -4.54, 30.17], [-6.71, -2.61, 30.16], [-4.4, -1.76, 29.14], [-1.56, -3.47, 29.14], [-5.31, -6.25, 27.74], [-6.24, -3.82, 27.74], [-0.47, -5.84, 27.73], [-3.63, -4.23, 27.73], [-1.58, -3.47, 26.29], [-4.39, -1.75, 26.29], [-6.71, -2.61, 25.42], [-4.44, -4.55, 25.25], [-7.11, -5.52, 25.25], [-2.98, -2.61, 24.24], [-3.91, -0.19, 24.23], [-0.58, -3.1, 23.23], [-5.37, -2.13, 23.23], [-5.78, -5.03, 23.03], [-3.45, -4.18, 22.16], [-0.65, -5.89, 22.15], [-6.24, -3.83, 20.69], [-5.32, -6.24, 20.7], [-1.37, -3.41, 20.76], [-4.58, -1.78, 20.78], [-0.68, -5.89, 19.34], [-3.42, -4.19, 19.38], [-5.76, -5.03, 18.23], [-5.36, -2.11, 18.36], [-0.52, -3.06, 18.34], [-2.05, -5.03, 31.22], [-1.12, -7.45, 31.21], [-5.27, -10.37, 30.18], [-2.56, -9.38, 30.17], [-4.84, -7.45, 30.16], [-2.54, -6.6, 29.14], [-7.15, -8.31, 29.14], [-3.45, -11.09, 27.74], [-4.38, -8.66, 27.74], [-6.06, -10.69, 27.73], [-1.76, -9.07, 27.73], [-7.17, -8.32, 26.29], [-2.52, -6.6, 26.29], [-4.84, -7.46, 25.42], [-2.58, -9.39, 25.25], [-5.25, -10.37, 25.25], [-1.12, -7.45, 24.24], [-2.05, -5.03, 24.23], [-6.18, -7.94, 23.23], [-3.51, -6.97, 23.23], [-3.91, -9.88, 23.06], [-1.6, -9.01, 22.16], [-6.23, -10.75, 22.17], [-4.39, -8.67, 20.76], [-3.44, -11.08, 20.75], [-7.0, -8.28, 20.78], [-2.71, -6.66, 20.77], [-6.28, -10.8, 19.34], [-1.51, -8.99, 19.2], [-3.96, -9.87, 18.43], [-3.51, -7.0, 18.35], [-6.13, -7.96, 18.4]], "relaxed_positions_A": [[-5.59, -13.99, 7.18], [-5.58, -16.15, 9.97], [-3.66, -15.16, 12.95], [-4.62, -16.11, 16.54], [-1.86, -13.99, 7.18], [-1.85, -16.15, 9.97], [-7.35, -15.09, 12.99], [-1.15, -16.71, 15.61], [-3.72, -10.77, 7.18], [-3.72, -12.92, 9.97], [-1.58, -11.84, 12.97], [-3.07, -13.2, 15.58], [-5.59, -7.54, 7.18], [-5.58, -9.69, 9.97], [-3.62, -8.76, 13.02], [-5.82, -10.49, 16.29], [-7.45, -10.77, 7.18], [-7.44, -12.92, 9.97], [-5.49, -11.89, 12.95], [-7.03, -13.68, 16.51], [-1.86, -7.54, 7.18], [-1.85, -9.69, 9.97], [-7.35, -8.66, 13.08], [-1.97, -9.72, 16.24], [-3.72, -4.31, 7.18], [-3.72, -6.46, 9.97], [-1.92, -5.43, 13.16], [-4.79, -7.05, 15.62], [-5.59, -1.08, 7.18], [-5.58, -3.24, 9.97], [-3.9, -2.23, 13.08], [-6.48, -3.49, 15.61], [-7.45, -4.31, 7.18], [-7.44, -6.46, 9.97], [-5.7, -5.46, 12.88], [-0.76, -6.48, 16.53], [-1.86, -1.08, 7.18], [-1.85, -3.24, 9.97], [-0.26, -2.14, 12.95], [-3.1, -4.05, 16.6], [-3.72, -17.22, 7.18], [-3.72, -0.01, 9.97], [-2.01, -18.46, 12.93], [-2.01, -0.87, 16.26], [-7.45, -17.22, 7.18], [-7.44, -0.01, 9.97], [-5.69, -18.4, 12.99], [-5.61, -19.37, 16.3], [-0.15, -10.06, 31.37], [-6.68, -12.48, 31.37], [-3.37, -15.4, 30.33], [-0.66, -14.41, 30.33], [-2.95, -12.48, 30.31], [-0.64, -11.63, 29.3], [-5.26, -13.34, 29.3], [-1.56, -16.12, 27.9], [-2.48, -13.69, 27.9], [-4.17, -15.71, 27.89], [-7.32, -14.09, 27.89], [-5.27, -13.34, 26.45], [-0.63, -11.62, 26.45], [-2.95, -12.48, 25.58], [-0.68, -14.42, 25.41], [-3.35, -15.39, 25.41], [-6.68, -12.48, 24.39], [-0.15, -10.06, 24.38], [-4.29, -12.98, 23.38], [-1.61, -11.98, 23.37], [-2.02, -14.9, 23.19], [-7.15, -14.06, 22.3], [-4.34, -15.75, 22.3], [-2.49, -13.71, 20.87], [-1.55, -16.1, 20.86], [-5.09, -13.27, 20.89], [-0.8, -11.68, 20.9], [-4.38, -15.74, 19.51], [-7.12, -14.07, 19.49], [-2.03, -14.91, 18.4], [-1.65, -12.02, 18.51], [-4.29, -12.92, 18.46], [-5.74, -14.9, 31.37], [-4.81, -17.32, 31.37], [-1.51, -0.88, 30.33], [-6.25, -19.25, 30.33], [-1.09, -17.32, 30.31], [-6.23, -16.47, 29.3], [-3.39, -18.18, 29.3], [-7.15, -1.6, 27.9], [-0.62, -18.53, 27.9], [-2.3, -1.19, 27.89], [-5.46, -18.94, 27.89], [-3.41, -18.18, 26.45], [-6.22, -16.46, 26.45], [-1.08, -17.33, 25.58], [-6.27, -19.26, 25.41], [-1.49, -0.87, 25.41], [-4.81, -17.32, 24.39], [-5.74, -14.9, 24.38], [-2.43, -17.83, 23.37], [-7.19, -16.83, 23.38], [-0.15, -0.38, 23.21], [-5.3, -18.88, 22.31], [-2.46, -1.24, 22.31], [-0.64, -18.55, 20.91], [-7.12, -1.58, 20.91], [-3.23, -18.13, 20.91], [-6.42, -16.54, 20.89], [-2.54, -1.25, 19.39], [-5.2, -18.88, 19.39], [-0.14, -0.37, 18.59], [-7.22, -16.89, 18.45], [-2.41, -17.81, 18.52], [-3.88, -0.38, 31.37], [-2.95, -2.8, 31.37], [-7.1, -5.72, 30.33], [-4.39, -4.73, 30.33], [-6.68, -2.8, 30.31], [-4.37, -1.95, 29.3], [-1.53, -3.65, 29.3], [-5.28, -6.44, 27.9], [-6.21, -4.0, 27.9], [-0.44, -6.03, 27.89], [-3.59, -4.41, 27.89], [-1.54, -3.66, 26.45], [-4.35, -1.94, 26.45], [-6.68, -2.8, 25.58], [-4.41, -4.73, 25.41], [-7.08, -5.71, 25.41], [-2.95, -2.8, 24.39], [-3.88, -0.38, 24.38], [-0.56, -3.3, 23.38], [-5.33, -2.29, 23.37], [-5.74, -5.22, 23.19], [-3.42, -4.37, 22.31], [-0.61, -6.07, 22.3], [-6.21, -4.02, 20.87], [-5.27, -6.42, 20.87], [-1.34, -3.58, 20.88], [-4.52, -1.99, 20.9], [-0.64, -6.06, 19.49], [-3.38, -4.39, 19.52], [-5.73, -5.22, 18.41], [-5.34, -2.32, 18.51], [-0.5, -3.24, 18.45], [-2.02, -5.22, 31.37], [-1.09, -7.64, 31.37], [-5.24, -10.56, 30.33], [-2.52, -9.57, 30.33], [-4.81, -7.64, 30.31], [-2.51, -6.79, 29.3], [-7.12, -8.5, 29.3], [-3.42, -11.28, 27.9], [-4.34, -8.84, 27.9], [-6.03, -10.87, 27.89], [-1.73, -9.25, 27.89], [-7.13, -8.5, 26.45], [-2.49, -6.78, 26.45], [-4.81, -7.64, 25.58], [-2.54, -9.57, 25.41], [-5.22, -10.55, 25.41], [-1.08, -7.64, 24.39], [-2.02, -5.22, 24.38], [-6.16, -8.14, 23.37], [-3.47, -7.14, 23.38], [-3.88, -10.06, 23.21], [-1.57, -9.2, 22.31], [-6.19, -10.93, 22.3], [-4.36, -8.86, 20.9], [-3.4, -11.27, 20.91], [-6.96, -8.44, 20.9], [-2.68, -6.86, 20.88], [-6.29, -10.92, 19.39], [-1.47, -9.21, 19.37], [-3.88, -10.07, 18.59], [-3.48, -7.22, 18.46], [-6.13, -8.12, 18.51]], "largest_force_eV_per_A": 0.076}, "notes_on_the_results": {"warnings": ["The joined cell has rearranged, moving an atom of Pr in Pr by 1.9 Å, and another search could end elsewhere.", "Alone, the slab of Pr has rearranged, moving an atom of Pr by 2.1 Å. Its bare levels are that slab's, and the work is measured against it."]}, "run_times": ["structure search with the learned potential PET-MAD and D3 (176 atoms): 617 s on 16 vCPUs (AMD EPYC).", "r²SCAN+rVV10 relaxation of a slab in our DFT code, 7 runs (128 to 176 atoms): 158 to 2,636 s each on 16 vCPUs (Intel Xeon).", "r²SCAN+rVV10 single point of a slab in our DFT code, 6 runs (128 to 176 atoms): 74 to 858 s each on 16 vCPUs (Intel Xeon).", "r²SCAN+rVV10 relaxation of a slab in our DFT code (48 atoms): 887 s on 16 vCPUs (Intel Xeon).", "r²SCAN+rVV10 single point of a slab in our DFT code (48 atoms): 219 s on 16 vCPUs (Intel Xeon)."]}